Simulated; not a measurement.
{"step": "Ni(CH2CHCH2)2* → Ni(CH2CHCH2)* + CH2CHCH2*", "face": "NiSi₂(111)", "about": "Part of a network of reactions for the thermal atomic layer deposition of NiSi2 on itself. The slab was cut from the crystal at rev-vdW-DF2's lattice (a = 5.437 Å), and is 10.9 Å thick, with its lowest 50% of atoms held and Si outermost. In rev-vdW-DF2 it had the lowest surface energy of 18 endings of 9 low-index faces that aren't polar, each in its smallest cell, at chemical potentials midway between those of the film's equilibria with its two neighbouring solids. In rev-vdW-DF2's tests of this slab with Cl, CO and an adatom, a finer k-mesh than the energies' moved an energy of adsorption by up to 0.02 eV (2.5%), a wider cell (where the site was the same) by 0.009 eV (1.1%), and more held layers by 0.01 eV (1.2%), where the percentages are of those energies' mean size.", "method": "Plane-wave PAW DFT in our DFT code. rev-vdW-DF2 made the structures and vibrations, from starts that learned potentials proposed, and r²SCAN+rVV10, optB88-vdW and RPBE are single points on those structures. optB88-vdW is close kin to rev-vdW-DF2, so their agreement shows little, and RPBE has no dispersion, so it binds large fragments too weakly. A star marks what is adsorbed. Each fragment is alone in its cell on a clean face, where a film that grows is crowded and rough. Energies are electronic, with no zero-point energy unless they say so. The slab is Ni36Si72, with its lowest 54 atoms held, in a cell of 1.15 nm² by 27.5 Å, with a dipole correction. Its k-mesh is 2×2 shifted for structures and 3×3 shifted for energies, which are extrapolated from a Gaussian smearing of 0.2 eV. Each energy had a search for lower electronic states. rev-vdW-DF2's also tested for a magnet, and the other methods have spin only where it found one. Wavenumbers are with the slab held still, so by the reduced mass the stretch of a bond to one of its atoms is too low, by up to about half where that atom is much the lighter. Reactants and products are each at their lowest found, and apart, from runs that aren't among those timed here. For a metal complex that any cycle doses, a whole silane, H2, O2, O3 and N2O, that is only among the forms in which it lands from the gas. Free molecules and solids were relaxed in rev-vdW-DF2 too, in cells and meshes of their own, and each method has one cutoff for them and the slab. Atoms count as bonded within 1.22 times the sum of their covalent radii plus 0.1 Å, and hollows of different stacking aren't told apart.", "search": "The learned potential PET-MAD began 32 scans, and refined the lowest, which it also tried at 24 other places. Another learned potential climbed from 32 copies of the lowest tops. DFT tried 2 of the lowest paths, and a lower one may exist. Moves between sites and conformers are taken to be faster than the step. One calculator jumped between all these structures, which is the likely cause of any warning on its trajectory's energy.", "known_errors": ["Against 15 barriers of small molecules on Ru, Rh, Ir and NiAl, derived from measurements (three are those of functionals that match molecular beams, one of them RPBE), the mean absolute error was 0.41 eV (46% of the mean size) in rev-vdW-DF2, 0.50 (55%) in r²SCAN+rVV10, 0.35 (39%) in optB88-vdW and 0.16 (18%) in RPBE. On average rev-vdW-DF2 put the 7 from the gas 0.56 eV (77%) too low, the 5 splittings on the surface 0.29 eV (31%) too low and the 3 recombinations 0.28 eV (22%) too high. In rev-vdW-DF2, 29 differences between them of over 0.2 eV (0.87 on average) were 58% off, and 86% had the right sign. So rev-vdW-DF2 missed our pass mark (0.2 eV and 25%, with differences under 50% off and 85% right in sign). RPBE met it. Trends between faces are barely tested. No measured case had a halogen, a precursor or a large ligand, or was on Mo or a silicide.", "In all 26 whole reactions that were checked against tabulated enthalpies (of metal halides, carbonyls and RuO₄), all four methods put the way from the gaseous precursor to the film too far uphill, by a mean 1.6 to 1.9 eV a molecule (47% to 57% of the mean size). Their spread doesn't show this error, and how it's shared among the steps is unknown.", "A random 162 steps were searched again on PET-MAD alone, about three times as hard and from another seed. In rev-vdW-DF2 its top was over 0.1 eV lower (about 14% of a typical barrier) in 24, and that much higher in 11. Only 10 of the lower ones were converged saddles that lead to the products, and those were at most 0.5 eV lower.", "As a test of the program alone, VASP made r²SCAN+rVV10 single points on the same structures for 1099 steps of smaller fragments without spin. Its barriers differed from our DFT code's by a mean 0.004 eV (0.6% of their mean size), and by at most 0.03."], "outcome": "The top is a saddle that was converged on DFT's forces, with a negative curvature along its mode. DFT relaxations from its two sides gave the structures before and after it. Those could stop at 0.05 eV/Å, so either may be a shelf and no true minimum.", "top_above_the_reactants_eV": {"rev-vdW-DF2": 0.17, "r²SCAN+rVV10": 0.15, "optB88-vdW": 0.15, "RPBE": 0.08, "range": "0.09 eV, 65% of their mean size (0.02 eV without RPBE)"}, "top_above_the_free_molecule_eV": {"rev-vdW-DF2": -2.73, "r²SCAN+rVV10": -3.03, "optB88-vdW": -2.83, "RPBE": -1.44, "range": "1.59 eV, 63% of their mean size (0.30 eV without RPBE)", "signs": "agree"}, "reaction_energy_eV": {"rev-vdW-DF2": -0.58, "r²SCAN+rVV10": -0.65, "optB88-vdW": -0.49, "RPBE": -0.61, "range": "0.16 eV, 27% of their mean size (0.16 eV without RPBE)", "signs": "agree"}, "rates": {"about": "By transition-state theory, at kT/h over the highest in free energy of the top and the two sides, with no tunnelling, diffusion or count of equivalent paths. Where two fragments meet, a constant is per site, and is to be multiplied by both coverages. The adsorbate's atoms vibrate harmonically on a rigid slab, with imaginary modes and those under 50 cm⁻¹ raised to that, which understates the entropy of what is loosely bound.", "°C": [200, 300, 400], "forward": {"rev-vdW-DF2_zero_point_change_to_the_top_eV": 0.0, "rev-vdW-DF2_prefactor_over_the_top_at_300_°C_per_s": "1.3e+13", "log10_rate_constant_per_s": {"rev-vdW-DF2": [11.3, 11.7, 11.9], "r²SCAN+rVV10": [11.5, 11.9, 12.1], "optB88-vdW": [11.5, 11.8, 12.0], "RPBE": [12.3, 12.5, 12.6], "range": [1.0, 0.8, 0.7], "range_without_RPBE": [0.2, 0.2, 0.2]}}, "backward": {"rev-vdW-DF2_zero_point_change_to_the_top_eV": -0.02, "rev-vdW-DF2_prefactor_over_the_top_at_300_°C_per_s": "1.2e+14", "log10_rate_constant_per_s": {"rev-vdW-DF2": [6.2, 7.7, 8.7], "r²SCAN+rVV10": [5.7, 7.2, 8.3], "optB88-vdW": [7.3, 8.6, 9.5], "RPBE": [6.8, 8.2, 9.1], "range": [1.6, 1.4, 1.2], "range_without_RPBE": [1.6, 1.4, 1.2]}}, "from_the_gas": {"about": "Of an ideal gas that is trapped at every collision, and then either leaves or takes this step, on 15 sites a nm².", "collisions_per_site_and_s_at_10_Pa": [6800.0, 6200.0, 5700.0], "log10_chance_per_collision": {"rev-vdW-DF2": [0.0, 0.0, 0.0], "r²SCAN+rVV10": [0.0, 0.0, 0.0], "optB88-vdW": [0.0, 0.0, 0.0], "RPBE": [0.0, 0.0, 0.0], "range": [0.0, 0.0, 0.0], "range_without_RPBE": [0.0, 0.0, 0.0]}}}, "in_rev-vdW-DF2": {"apart": {"Ni(CH2CHCH2)2*": "Ni to 1 Ni and 2 Si; C to 1 Si (×2)", "Ni(CH2CHCH2)*": "Ni to 3 Ni and 4 Si; C to 1 Si", "CH2CHCH2*": "C to 1 Si (×3)"}, "along_the_path": {"before": {"eV_against_the_top_on_the_structures_mesh": -0.16, "parting_Ni1–C2_Å": 2.16, "bonded": "Ni to 1 Ni and 2 Si; C to 1 Si (×2)"}, "top": {"eV_against_the_top_on_the_structures_mesh": 0.0, "parting_Ni1–C2_Å": 2.82, "bonded": "Ni to 1 Ni and 3 Si; C to 1 Si (×2)"}, "after": {"eV_against_the_top_on_the_structures_mesh": -0.67, "parting_Ni1–C2_Å": 5.37, "bonded": "Ni to 3 Ni and 4 Si; C to 1 Si (×2)"}}, "at_the_top": {"bonds_to_the_slab_Å": {"Ni1–Si(s)": [2.23, 2.31, 2.77], "Ni1–Ni(s)": [2.5], "C7–Si(s)": [1.95], "C10–Si(s)": [1.92]}, "own_bonds_Å": {"C2–C5": 1.35, "C5–C7": 1.48, "Ni1–C13": 2.12, "C10–C13": 1.5, "Ni1–C15": 2.05, "C13–C15": 1.39}, "bader_charge_e": -1.2, "bader_charges_e": {"Ni1": 0.06, "C2": -0.08, "C5": -0.02, "C7": -0.59, "C10": -0.61, "C13": -0.09, "C15": -0.13}, "work_function_eV": {"clean": 4.74, "with_it": 4.25}, "d_band_centre_of_the_bonded_atoms_when_clean_eV": -2.67, "largest_move_of_a_slab_atom_Å": 0.1, "wavenumbers_cm-1": "72i 47 78 96 106 134 145 169 185 226 239 344 400 404 424 452 534 677 690 697 718 860 873 879 912 928 966 1002 1010 1080 1098 1154 1179 1232 1280 1360 1379 1387 1414 1491 1592 2922 2947 2973 3001 3030 3041 3042 3044 3109 3136", "structure_Å": "Ni1 0.00 0.00 1.25; C2 -0.98 -1.87 3.12; H3 -0.26 -1.35 3.74; H4 -0.75 -2.91 2.87; C5 -2.17 -1.33 2.77; H6 -2.39 -0.29 3.04; C7 -3.21 -2.05 2.01; H8 -3.14 -3.14 2.18; H9 -4.23 -1.71 2.27; C10 2.70 1.40 1.91; H11 2.69 2.45 2.24; H12 3.68 0.97 2.18; C13 1.57 0.62 2.53; H14 1.84 -0.35 2.96; C15 0.36 1.21 2.86; H16 0.21 2.28 2.67; H17 -0.29 0.78 3.63; Si(s) 0.74 0.32 -1.39; Ni(s) -1.21 -0.78 -0.79; Si(s) 0.72 -1.87 0.10; Si(s) -1.23 1.43 0.06; Si(s) -3.11 -1.88 0.07; Si(s) 2.67 1.44 0.00"}}, "run_times": ["a search for a fragment's poses with the learned potential PET-MAD (125 atoms): 778 s on 16 vCPUs (AMD EPYC).", "a search for a step's saddles with the learned potential PET-MAD (125 atoms): 1,961 s on 16 vCPUs (AMD EPYC).", "rev-vdW-DF2 search for a saddle and its ends in our DFT code, with the learned potential PET-MAD choosing the steps (125 atoms): 1,046 s on 16 vCPUs (AMD EPYC).", "rev-vdW-DF2 relaxation of a slab in our DFT code (108 atoms): 33 s on 16 vCPUs (AMD EPYC).", "rev-vdW-DF2 single point on a slab in our DFT code, with a search for lower electronic states, 3 runs (108 to 125 atoms): 26 to 464 s each on 16 vCPUs (AMD EPYC).", "r²SCAN+rVV10 single point on a slab in our DFT code, with a search for lower electronic states, 2 runs (108 to 125 atoms): 128 to 341 s each on 16 vCPUs (AMD EPYC, Intel Xeon).", "optB88-vdW single point on a slab in our DFT code, with a search for lower electronic states, 2 runs (108 to 125 atoms): 47 to 143 s each on 16 vCPUs (AMD EPYC, Intel Xeon).", "RPBE single point on a slab in our DFT code, with a search for lower electronic states, 2 runs (108 to 125 atoms): 45 to 65 s each on 16 vCPUs (AMD EPYC).", "searches for saddles and their ends with a learned potential, and not DFT (125 atoms): 32 s on one shared H100.", "rev-vdW-DF2 force constants of an adsorbate by finite differences in our DFT code, 3 runs (125 atoms): 750 to 1,501 s each on 16 vCPUs (AMD EPYC, Intel Xeon)."]}